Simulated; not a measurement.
{"formula": "CsBe2VCl8", "space_group": "R-3", "property": "relaxed structure and formation energy", "method": {"name": "r²SCAN+U+rVV10 (U = 1 eV on V)", "program": "dft", "known_error": "On oxides and halides with a U in our tests, it missed measured formation enthalpies by 0.03 eV per atom and volumes by 2% on average. Its competing phases and elements may have used any of our builds. Put on one zero, their energies agreed within 0.13 meV per atom in nine of ten, but about one magnetic run in fifty ended in another state."}, "notes": ["The hull is built from a list of measured and predicted phases of these elements, in the same method. Most of those were relaxed by a learned potential and then loosely by DFT, which in a few left the potential's cell as it was.", "The energies of the metals with a U, and of O₂, F₂ and Cl₂, each have a shift that is fitted to measured formation enthalpies.", "A label such as Cl1 counts that element's sites, in the structure's order.", "The formation energy is relative to bcc Cs, hcp Be, V's fitted energy and Cl₂'s fitted energy.", "Our list of phases has no other structure of this formula, so none was compared.", "In our tests on five chlorides and bromides, the gap in r²SCAN with a U was up to 1.5 eV too narrow.", "r²SCAN+U+rVV10 can choose the wrong magnetic order, or give one to a crystal that really has none."], "caution": "Some of these results are doubtful; see the notes after them.", "structure": {"cell": {"a": 5.988, "c": 26.972}, "sites": [["Cs", "3a", 0, 0, 0], ["Be", "6c", 0, 0, 0.2426], ["V", "3b", 0, 0, 0.5], ["Cl", "6c", 0, 0, 0.3145], ["Cl", "18f", 0.0004, 0.3464, 0.1153]], "relaxed_in": "r²SCAN+U+rVV10 (U = 1 eV on V)", "before_relaxation": {"source": "a calculated one from the Alexandria database", "space_group": "R-3", "cell": {"a": 6.023, "c": 30.524}, "sites": [["Cs", "3a", 0, 0, 0], ["Be", "6c", 0, 0, 0.2342], ["V", "3b", 0, 0, 0.5], ["Cl", "6c", 0, 0, 0.2986], ["Cl", "18f", 0.0012, 0.3523, 0.1206]]}}, "values": {"formation_energy_eV_per_atom": -1.698, "energy_above_hull_meV_per_atom": 39, "band_gap_eV": 1.4, "gap_is_direct": false, "least_direct_gap_eV": 1.52, "density_g_per_cm3": 2.89, "volume_Å3_per_atom": 23.27, "magnetic_order": "ferromagnetic", "kind_of_order_is_decided_in_this_method": false, "net_moment_μB_per_formula_unit": 2.0, "dimensions_of_bonding": 3, "is_polar": false, "nearest_neighbours_Å": {"Be–Cl": 1.94, "V–Cl": 2.4, "Cs–Cl": 3.49}, "neighbours": {"Cs": "12 Cl (6 at 3.49 and 6 at 3.74 Å) [distorted CsCl₁₂ cuboctahedron]", "Be": "4 Cl (1 at 1.94 and 3 at 2.07 Å) [BeCl₄ tetrahedron]", "V": "6 Cl at 2.40 Å [VCl₆ octahedron]", "Cl1": "1 Be at 1.94 Å and 3 Cs at 3.49 Å", "Cl2": "1 Be at 2.07 Å, 1 V at 2.40 Å and 1 Cs at 3.74 Å"}, "lowest_mixture_of_other_formulas": [{"formula": "CsBe2Cl5", "space_group": "C2", "share_of_atoms": 0.667, "formation_energy_eV_per_atom": -1.857, "structure_is_by_analogy": true}, {"formula": "VCl3", "space_group": "P-1", "share_of_atoms": 0.333, "formation_energy_eV_per_atom": -1.498, "structure_is_from": "the Materials Project"}], "energy_above_that_mixture_meV_per_atom": 39}, "notes_on_the_results": {"notes": ["DFT reaches this structure both by itself and after a learned potential has taken the relaxation's first steps. No distortion of lower symmetry was looked for, except any that an order of spins or orbitals brings, so the crystal may be unstable against one.", "The lowest orders that were compared lie within 1 meV per magnetic atom of each other, so in this method the crystal would order only below about 10 K, if at all, unless other pairs of spins couple more strongly.", "The crystal's relaxation moved far from the starting structure.", "Through its 4 Cl, Be shares corners with 3 V. Through its 6 Cl, V shares corners with 6 Be. That count leaves out Cs.", "The magnetic order is undecided, since the lowest states are too close to rank with confidence.", "Occupations of the d shells' natural orbitals, out of 1 for each spin, with U = 1 eV on V: V, majority 0.99 × 2, 0.28 × 2, 0.16 and minority 0.22 × 2, 0.10, 0.06 × 2.", "The electrons with a U may settle in several states, and this is the lowest that a search found in this cell.", "The band gap is indirect, from the zone-boundary point k = (0, 0.5, 1) to Γ. Both edges of the gap belong to the majority spin. The least direct gap within one spin lies at the zone-boundary point k = (0, 0.5, 1). Here k is in the reciprocal axes of the conventional cell."]}, "run_times": {"relaxation_and_ground_state": ["The learned potential PET-OMat, first guess at the structure, which DFT may not use (12 atoms): 7 s on 4 vCPUs (AMD EPYC).", "r²SCAN+U+rVV10 single point, 9 runs (12 atoms): from 8 s (25 k-points, light settings) to 19 s (32 k-points, spin-polarised) on 4 vCPUs (Intel Xeon), summing to 2.1 min.", "r²SCAN+U+rVV10 single point, 10 runs (spin-polarised): from 6 s (12 atoms, 64 k-points, light settings) to 37 s (24 atoms, 98 k-points) on 16 vCPUs (Intel Xeon), summing to 2.7 min.", "r²SCAN+U+rVV10 search for the lowest filling of the orbitals, 3 runs (12 atoms, 16 k-points, spin-polarised, light settings): 22 to 98 s each on 4 vCPUs (Intel Xeon), summing to 3.6 min.", "r²SCAN+U+rVV10 relaxation, 4 runs (12 atoms, spin-polarised): from 11 s (32 k-points, 2 steps) to 35 s (32 k-points, 9 steps) on 16 vCPUs (Intel Xeon), summing to 70 s.", "r²SCAN+U+rVV10 single point with band energies, 2 runs (12 atoms, 196 k-points, spin-polarised): 11 s (bands at 29 k-points) and 33 s (bands at 51 k-points) on 16 vCPUs (Intel Xeon).", "Together these used 97 vCPU-minutes."]}}